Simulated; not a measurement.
{"formula": "C10H10AuCl5N2", "space_group": "Ibam", "property": "relaxed structure and formation energy", "method": {"name": "r²SCAN+rVV10", "program": "dft", "known_error": "On molecular and organic crystals with hydrogen in our tests, none with a Hubbard U, it put 14 formation energies 0.1 eV per atom below their measured enthalpies, and made volumes 5% too small, on average. Its competing phases and elements may have used any of our builds. Put on one zero, their energies agreed within 0.13 meV per atom in nine of ten, but about one magnetic run in fifty ended in another state."}, "notes": ["The values with spin–orbit coupling rest on a further run, with no atom moved. All the others leave it out.", "The hull is built from a list of measured and predicted phases of these elements, in the same method. Most of those were relaxed by a learned potential and then loosely by DFT, which in a few left the potential's cell as it was.", "In our tests the cohesive energies of 22 transition metals missed by 0.4 eV per atom on average, and a compound carries its elements' errors in proportion.", "The formation energy leaves out zero-point energy, which matters with so much hydrogen, and in our tests those of compounds rich in N–H bonds lay 0.06 to 0.19 eV per atom below their measured enthalpies.", "The cohesive energy is relative to free atoms, and not to free molecules.", "An organic compound can lie far above the hull and still keep, since its bonds change only over high barriers.", "The groups are judged by their atoms' distances, and leave out bonds to metals.", "A label such as H1 counts that element's sites, in the structure's order.", "The formation energy is relative to N₂ molecules, H₂ molecules, fcc Au, graphite and Cl₂ molecules.", "Our list of phases has no other structure of this formula, so none was compared."], "caution": "Some of these results are doubtful; see the notes after them.", "values": {"formation_energy_eV_per_atom": -0.235, "energy_above_hull_meV_per_atom": 183, "cohesive_energy_eV_per_atom": 4.54, "band_gap_eV": 1.81, "gap_is_direct": true, "least_direct_gap_eV": 1.81, "density_g_per_cm3": 2.48, "volume_Å3_per_atom": 12.73, "magnetic_order": "none", "formation_energy_with_spin_orbit_eV_per_atom": -0.238, "band_gap_with_spin_orbit_eV": 1.81, "least_direct_gap_with_spin_orbit_eV": 1.82, "covalent_groups_of_non_metals_per_formula_unit": {"C10H10N2": 1}, "dimensions_of_bonding": 0, "is_polar": false, "nearest_neighbours_Å": {"N–H": 1.05, "H–C": 1.08, "C–C": 1.38, "H–Cl": 1.95, "Au–Cl": 2.3}, "neighbours": {"N": "1 H at 1.05 Å and 2 C at 1.34 Å (C–N–C 123°)", "H1": "1 N at 1.05 Å, facing 1 Cl at 1.95 Å (N–H···Cl 180°)", "H2 and H3": "1 C at 1.08 Å", "Au": "4 Cl at 2.30 Å [AuCl₄ square]", "C1": "3 C (2 at 1.40 and 1 at 1.47 Å)", "C2": "1 H at 1.08 Å, 1 N at 1.34 Å and 1 C at 1.38 Å (N–C–C 120°)", "C3": "1 H at 1.08 Å and 2 C at 1.38 and 1.40 Å (C–C–C 119°)", "Cl1": "2 H at 1.95 Å (180° apart)", "Cl2 and Cl3": "1 Au at 2.30 Å"}, "lowest_mixture_of_other_formulas": [{"formula": "C", "share_of_atoms": 0.357}, {"formula": "NH4(HCl)3Cl", "space_group": "R3c", "share_of_atoms": 0.286, "formation_energy_eV_per_atom": -0.674, "structure_is_by_analogy": true}, {"formula": "NH4Cl", "space_group": "P-43m", "share_of_atoms": 0.179, "formation_energy_eV_per_atom": -0.706, "structure_is_from": "the Materials Project"}, {"formula": "NH4AuCl3", "space_group": "P-1", "share_of_atoms": 0.161, "formation_energy_eV_per_atom": -0.619, "structure_is_from": "Alexandria"}, {"formula": "Au", "share_of_atoms": 0.018}], "energy_above_that_mixture_meV_per_atom": 183}, "structure": {"cell": {"a": 7.552, "b": 12.916, "c": 14.613}, "sites": [["N", "8g", 0, 0.2325, 0.25], ["H", "8g", 0, 0.1511, 0.25], ["H", "16k", 0.1226, 0.2342, 0.1236], ["H", "16k", 0.1248, 0.4288, 0.1173], ["Au", "4c", 0, 0, 0], ["C", "8g", 0, 0.443, 0.25], ["C", "16k", 0.0694, 0.2821, 0.1778], ["C", "16k", 0.0689, 0.3888, 0.1755], ["Cl", "4a", 0, 0, 0.25], ["Cl", "8j", 0.1368, 0.8406, 0], ["Cl", "8j", 0.2303, 0.5828, 0]], "relaxed_in": "r²SCAN+rVV10", "before_relaxation": {"source": "a measured one from the Crystallography Open Database", "space_group": "Ibam", "cell": {"a": 7.822, "b": 12.901, "c": 14.732}, "sites": [["N", "8g", 0, 0.2322, 0.25], ["H", "8g", 0, 0.1663, 0.25], ["H", "16k", 0.112, 0.2449, 0.1303], ["H", "16k", 0.1125, 0.4231, 0.127], ["Au", "4c", 0, 0, 0], ["C", "8g", 0, 0.4428, 0.25], ["C", "16k", 0.0665, 0.2823, 0.1786], ["C", "16k", 0.0674, 0.388, 0.1767], ["Cl", "4a", 0, 0, 0.25], ["Cl", "8j", 0.1363, 0.8437, 0], ["Cl", "8j", 0.2434, 0.5841, 0]]}}, "measured": ["Measured at 291 K: a = 7.822 Å, b = 12.901 Å and c = 14.732 Å (Zhang et al., Acta Crystallographica E, 2006; COD 2210403). The relaxed volume is 4.1% smaller. In the measured cell, the relaxed fractional coordinates put every atom but H within 0.11 Å of its measured place, and every H within 0.20 Å. A measured place of H is often rough, above all where it was found with X-rays, which hardly see H and put it too near the atom that it is bonded to."], "notes_on_the_results": {"notes": ["DFT reaches this structure both by itself and after a learned potential has taken the relaxation's first steps. No distortion of lower symmetry was looked for, except any that an order of spins or orbitals brings, so the crystal may be unstable against one.", "The strongest bonds, judged by their lengths, form separate C₁₀H₁₀N₂ and AuCl₄ groups and single Cl atoms, and the shortest contact between those is H–Cl at 1.95 Å. Between atoms other than H it is N–Cl at 3.00 Å.", "No moments survive from a start with parallel spins.", "The band gap is direct, at Γ. The valence bands are as high at the zone-boundary point k = (0.5, 0.5, 0), to within 0.01 eV. Here k is in the reciprocal axes of the conventional cell.", "In our tests on crystals of molecules, so narrow a gap in r²SCAN+rVV10 was typically 25 to 40% narrower than HSE06's."]}, "run_times": {"relaxation_and_ground_state": ["The learned potential PET-MAD, first guess at the structure, which DFT may not use (56 atoms): 22 s on 4 vCPUs (AMD EPYC).", "r²SCAN+rVV10 single point, 3 runs (56 atoms): from 10 s (16 k-points) to 13 s (3×3×3 k-mesh, spin-polarised) on 16 vCPUs (AMD EPYC), summing to 35 s.", "r²SCAN+rVV10 relaxation, 4 runs (56 atoms): from 14 s (16 k-points, 7 steps) to 19 s (3×3×3 k-mesh, 10 steps) on 16 vCPUs (AMD EPYC), summing to 63 s.", "r²SCAN+rVV10 single point with band energies, 2 runs (56 atoms, 3×3×3 k-mesh): 10 s (bands at 19 k-points) and 16 s (bands at 36 k-points) on 16 vCPUs (AMD EPYC).", "r²SCAN+rVV10+SOC single point with band energies (56 atoms, 16 k-points, bands at 9 k-points): 15 s on 16 vCPUs (AMD EPYC).", "Together these used 39 vCPU-minutes."]}}